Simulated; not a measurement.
{"formula": "Sr2MgMoO6", "space_group": "I4/m", "property": "point defect", "of": {"defect": "F on O's site", "site": ["O", "8h", 0.2239, 0.2946, 0]}, "method": {"name": "HSE06 supercell at one k-point, with the atoms held where r²SCAN left them after a search in PBEsol, and corrected for its size", "program": "VASP 6.6.1, with our DFT code for the band gap and the permittivities, and pydefect 0.10.1 for the correction"}, "notes": ["Charges from +1 to −1 were calculated, in a supercell of 60 atoms whose images lie 9.6 Å apart. There, at one mean-value k-point, away from Γ, VASP relaxed twelve defect structures with PBEsol, and then, with r²SCAN, the best at each charge that the defect held. A relaxation stops, often at its first step in the second functional, once it is predicted to gain under 4 meV more in the first or 8 meV in the second, and that gain is counted. One that runs out of steps may have up to 50 meV left. The size correction (after Kumagai and Oba) uses a static permittivity of 21 to 25 by axis. Of three sites it is on the one that is lowest at a charge of +1, by 0.01 and 0.04 eV in PBEsol. Its other charges were started only there, and on another site its levels may differ.", "Only the nearest neighbours are listed, so longer bonds may be left out.", "In such a compound of Mo, HSE06's gap may be too wide as well as too narrow, and the levels' depths err with it.", "The remaining notes are on the crystal's structure and ground state.", "A measured crystal that otherwise matches it is reported with a distortion to a lower symmetry, which the calculated one lacks.", "The gap in r²SCAN is typically 20 to 30% too narrow, by our tests."], "caution": "Some of these results are doubtful; see the notes after them.", "structure": {"cell": {"a": 5.559, "c": 7.959}, "sites": [["Sr", "4d", 0, 0.5, 0.25], ["Mg", "2a", 0, 0, 0], ["Mo", "2b", 0, 0, 0.5], ["O", "4e", 0, 0, 0.259], ["O", "8h", 0.2239, 0.2946, 0]], "relaxed_in": "r²SCAN", "starting_structure": "a measured one from the Crystallography Open Database"}, "values": {"host_band_gap_eV": 3.54, "stable_charges": [1, 0], "further_charges_may_be_stable": true, "transition_levels": [{"charges": "+1/0", "above_valence_band_eV": null, "below_conduction_band_eV": null}]}, "ground_state": {"method": "r²SCAN", "program": "our DFT code", "energy_above_hull_meV_per_atom": 0, "magnetic_order": "none"}, "notes_on_the_results": {"notes": ["VASP then ran HSE06 on two of the defect's structures and on the perfect cell, with the atoms held. Those are the states that were stable in r²SCAN or might become so, and the hybrid hasn't tested any other charge. The valence-band top is the perfect cell's highest level, moved by r²SCAN's step from its k-point to the true top, and the gap of 3.5 eV is HSE06's by our DFT code.", "As the Fermi level rises through the gap, the defect's charge goes from +1 to 0. (+1/0) isn't settled: at a charge of 0, the study in r²SCAN, with self-interaction taken out, traps its electron, and the hybrid binds it less than that study does, and by under 0.6 eV if at all, on a structure from that study. It isn't known whether the defect can turn negative.", "Counting from the valence-band top, the study from r²SCAN's energies, in the same gap, has (+1/0) at 2.88 eV. That study's energy at a charge of 0 isn't plain r²SCAN's, whose self-interaction tends to spread a carrier. The trapped electron's energy is taken from its orbital, as calculated in the same structure without that carrier.", "At a charge of +1, it has 1 Mg at 2.00 Å, 1 Mo at 2.23 Å and 2 Sr at 2.62 Å, where O had 1 Mo at 1.91 Å, 1 Mg at 2.06 Å and 2 Sr at 2.61 Å.", "With self-interaction taken out, the study in r²SCAN traps an electron 0.66 eV from the conduction-band bottom, at a charge of 0. Methods can differ by half an eV or more on such a carrier, even on one structure.", "At a charge of −1 the extra electrons spread widely from each of the search's usual starting structures that settled in PBEsol, whose conduction band lies too low. So four distorted starting structures were relaxed again at a k-point where that band lies 0.07 eV higher. None gave a settled structure with those electrons localised in the gap. A DX centre isn't ruled out.", "These further numbers aren't settled. A state at a charge of 0 isn't counted, since a carrier is bound less than in r²SCAN with its self-interaction taken out. If it is counted, then by HSE06's own states, at +1 and 0, (+1/0) lies 0.26 eV below the conduction-band bottom.", "No starting structure put a second electron into the first one's distortion, so a state with two may lie lower than any here, which would deepen its level or add one.", "The remaining notes are on the crystal's structure and ground state.", "The crystal's relaxation began in space group P-1 with 10 atoms in the primitive cell, and ended within 0.03 Å of the higher symmetry of space group I4/m."], "on_the_method": {"known_error": "Twenty donors' levels were 0.13 eV from measured ones on average, but the eight deeper than 0.1 eV were 0.3 off and the worst 1.2."}}, "run_times": {"this_property": ["Our DFT code, r²SCAN single point (10 atoms, 4×4×4 k-mesh): 7 s on 4 vCPUs (AMD EPYC).", "Our DFT code, r²SCAN single point (10 atoms, 7×7×7 k-mesh): 10 s on 16 vCPUs (AMD EPYC).", "Our DFT code, HSE06 single point with band energies (10 atoms, 4×4×4 k-mesh, bands at 1 k-point): 35 s on 16 vCPUs (AMD EPYC).", "Our DFT code, r²SCAN single point with band energies (10 atoms, 210 k-points, bands at 4 k-points): 16 s on 4 vCPUs (AMD EPYC).", "Our DFT code, r²SCAN DFPT Γ-point phonons, permittivity and Born charges with their ground state (10 atoms, 5×5×5 k-mesh, further k-points of its own for the field's response): 34 s on 16 vCPUs (AMD EPYC).", "pydefect, finite-size charge corrections, 15 runs: 2 to 3 s each on 4 vCPUs (AMD EPYC), summing to 39 s.", "Its runs, timed or not, include those on the perfect crystal, and the semilocal search for the defect's structures."]}}